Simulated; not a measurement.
{"material": "amorphous Ta₀.₆P₀.₄O₂.₅ on Si", "family": "amorphous insulators on silicon, germanium and other cubic channels", "design": {"channel": "Si", "host": "Ta", "guest": "P", "share": 0.4, "nitrogen": 0}, "what": "one periodic stack of amorphous Ta₀.₆P₀.₄O₂.₅ and Si(001), with two interfaces", "formula": "Ta19O96P13Si88", "method": "A stack is periodic, with two abrupt interfaces on Si(001), and has no native oxide, interlayer, hydrogen or fixed charge. The insulator has just enough extra anions to take the electrons of the faces' cut bonds. The insulator was melted and quenched between the faces by the learned potential PET-MAD, with every mass set to 25 u, under restraints that keep the channel whole, its back bonds free of anions, the anions apart and the film unpolarised. Then r²SCAN relaxed it for up to about eight steps at one k-point, with the channel's inner planes held, and lined up the two sides by the potentials at their atoms. The insulator's edges are medians over 6 cells of the glass alone, which PET-MAD quenched and r²SCAN relaxed. They are from PBE0 with 1/ε∞ of exact exchange, in one snapshot of PET-MAD's zero-point and 300 K vibrations. The channel's edges are HSE06's at r²SCAN's lattice, with the valence edge raised as spin–orbit coupling raises r²SCAN's. The code is our DFT code, but for the channel's lattice and spin–orbit shift and the glass's ε∞, which are VASP's.", "check_against_measurements": {"summary": "This method failed its check, against internal photoemission from one group on 12 channels and photoemission from seven groups on silicon. Between channels, a change in the insulator's conduction edge over the channel's valence edge was 0.68 eV off (root mean square), where 0.5 was allowed and predicting no change gives 0.70. A change of insulator was 0.69 eV off for electrons, against 0.64, and 0.87 for holes, against 0.92. Without silica, both were about twice as far off as predicting no change. Against internal photoemission, the conduction edges of insulators other than silica lay 0.5 eV too low on silicon, on average, and 0.5 eV too high on germanium. Barriers for holes were 0.7 eV too high on average, and Al₂O₃'s and HfO₂'s on silicon 0.9 to 2.3 eV too high. Nine of the alloy channels weren't compared, SiGe among them. The channel's gap, which the barrier for electrons subtracts, is unchecked, as are the density, the permittivity and the bonds.", "properties": {}}, "caveats": ["The potential feels no long-range field, and it sets where the ions near the interface end up, and so the interface's dipole. Melting eight pairs again in r²SCAN moved their mean barriers by up to 0.7 eV, and the standard errors leave that out.", "A stack has a gap if r²SCAN gives it over 0.3 eV at its one k-point. The others are averaged in, and the mean is unsound if they are the majority.", "By our own rule, a cell is partly crystallised if its cations' strongest Bragg peak is over half a perfect crystal's. Glassy ones have 0.15 to 0.4 of it, and some lie between.", "The hybrid's gaps of these glasses can miss those of real films by about 2 eV either way. Silica's is 9.9 eV against a measured 8.9 (Afanas'ev and Stesmans, 2000)."], "against_photoemission": "This very pair wasn't compared. In the check's Ta₂O₅ on Si, the barrier for holes is 0.53 eV above one group's measured value. This design may miss by another amount.", "this_stack": {"electron_barrier_ev": 1.066, "hole_barrier_ev": 4.12, "r2scan_gap_at_one_k_point_ev": 1.024}, "mean_of_all_stacks": {"electron_barrier_ev": 1.195, "hole_barrier_ev": 3.993, "percent_with_a_gap": 60.0}, "partly_crystallised": false, "strongest_bragg_peak_of_the_cations": 0.284, "mean_atom_of_the_channel_faces": {"bonds_to_insulator_anions": 2.0, "bonds_to_insulator_cations": 0.0, "bonds_along_the_face": 0.0, "share_with_under_four_bonds": 0.0}, "largest_force_left_ev_angstrom": 0.052, "quench_ps": 13.8, "structure_from_learned_potential": {"lattice_angstrom": [[10.88, 0.0, 0.0], [0.0, 10.88, 0.0], [0.0, 0.0, 32.216]], "sites_fractional": [["Si", 0.9745, 0.9827, 0.4228], ["Si", 0.2792, 0.2886, 0.4231], ["Si", 0.0039, 0.5257, 0.4216], ["Si", 0.2112, 0.7265, 0.4201], ["Si", 0.5239, 0.015, 0.4192], ["Si", 0.7134, 0.2299, 0.4217], ["Si", 0.4625, 0.5129, 0.4406], ["Si", 0.7704, 0.777, 0.4249], ["Si", 0.1218, 0.38, 0.3825], ["Si", 0.3783, 0.1335, 0.3817], ["Si", 0.1163, 0.8773, 0.3795], ["Si", 0.3727, 0.6238, 0.3827], ["Si", 0.6095, 0.3828, 0.3829], ["Si", 0.8677, 0.1278, 0.3815], ["Si", 0.6328, 0.8773, 0.3784], ["Si", 0.8673, 0.6321, 0.3797], ["Si", 0.9998, 0.25, 0.3397], ["Si", 0.2503, 0.0035, 0.3398], ["Si", 0.9967, 0.75, 0.3368], ["Si", 0.2501, 0.5005, 0.3386], ["Si", 0.5026, 0.2533, 0.3376], ["Si", 0.7534, 0.0019, 0.3365], ["Si", 0.4997, 0.7491, 0.3395], ["Si", 0.7444, 0.4969, 0.3397], ["Si", 0.125, 0.125, 0.2955], ["Si", 0.375, 0.375, 0.2955], ["Si", 0.125, 0.625, 0.2955], ["Si", 0.375, 0.875, 0.2955], ["Si", 0.625, 0.125, 0.2955], ["Si", 0.875, 0.375, 0.2955], ["Si", 0.625, 0.625, 0.2955], ["Si", 0.875, 0.875, 0.2955], ["Si", 0.0, 0.0, 0.2533], ["Si", 0.25, 0.25, 0.2533], ["Si", 0.0, 0.5, 0.2533], ["Si", 0.25, 0.75, 0.2533], ["Si", 0.5, 0.0, 0.2533], ["Si", 0.75, 0.25, 0.2533], ["Si", 0.5, 0.5, 0.2533], ["Si", 0.75, 0.75, 0.2533], ["Si", 0.125, 0.375, 0.2111], ["Si", 0.375, 0.125, 0.2111], ["Si", 0.125, 0.875, 0.2111], ["Si", 0.375, 0.625, 0.2111], ["Si", 0.625, 0.375, 0.2111], ["Si", 0.875, 0.125, 0.2111], ["Si", 0.625, 0.875, 0.2111], ["Si", 0.875, 0.625, 0.2111], ["Si", 0.0, 0.25, 0.1689], ["Si", 0.25, 0.0, 0.1689], ["Si", 0.0, 0.75, 0.1689], ["Si", 0.25, 0.5, 0.1689], ["Si", 0.5, 0.25, 0.1689], ["Si", 0.75, 0.0, 0.1689], ["Si", 0.5, 0.75, 0.1689], ["Si", 0.75, 0.5, 0.1689], ["Si", 0.125, 0.125, 0.1266], ["Si", 0.375, 0.375, 0.1266], ["Si", 0.125, 0.625, 0.1266], ["Si", 0.375, 0.875, 0.1266], ["Si", 0.625, 0.125, 0.1266], ["Si", 0.875, 0.375, 0.1266], ["Si", 0.625, 0.625, 0.1266], ["Si", 0.875, 0.875, 0.1266], ["Si", 0.0012, 0.0024, 0.0808], ["Si", 0.2443, 0.2483, 0.0845], ["Si", 0.9996, 0.5037, 0.0856], ["Si", 0.2475, 0.7553, 0.0808], ["Si", 0.5006, 0.9948, 0.0826], ["Si", 0.7477, 0.246, 0.0854], ["Si", 0.5021, 0.4969, 0.088], ["Si", 0.7465, 0.7543, 0.0862], ["Si", 0.11, 0.3703, 0.0432], ["Si", 0.3695, 0.1205, 0.0432], ["Si", 0.1235, 0.8823, 0.0329], ["Si", 0.3829, 0.6172, 0.0458], ["Si", 0.6185, 0.3691, 0.0457], ["Si", 0.8628, 0.1249, 0.0397], ["Si", 0.6233, 0.8638, 0.0395], ["Si", 0.8752, 0.6347, 0.0461], ["Si", 0.938, 0.2955, 0.0018], ["Si", 0.251, 0.0254, 0.9902], ["Si", 0.971, 0.7633, 0.9962], ["Si", 0.2755, 0.466, 0.0103], ["Si", 0.4775, 0.2616, 0.0037], ["Si", 0.7649, 0.9705, 0.9977], ["Si", 0.5331, 0.6981, 0.0007], ["Si", 0.7428, 0.5056, 0.0109], ["O", 0.2182, 0.1182, 0.6079], ["O", 0.0191, 0.5207, 0.7652], ["O", 0.2234, 0.5392, 0.9712], ["O", 0.7054, 0.1118, 0.8331], ["O", 0.8148, 0.2216, 0.6377], ["O", 0.5268, 0.7801, 0.526], ["O", 0.9066, 0.5212, 0.6968], ["O", 0.0207, 0.2598, 0.4965], ["O", 0.2993, 0.7864, 0.744], ["O", 0.4603, 0.7406, 0.958], ["O", 0.2651, 0.254, 0.8851], ["O", 0.3786, 0.7186, 0.812], ["P", 0.8924, 0.51, 0.7417], ["O", 0.1112, 0.6228, 0.4354], ["O", 0.6654, 0.8023, 0.8878], ["O", 0.7048, 0.7151, 0.4648], ["O", 0.8516, 0.667, 0.8325], ["O", 0.3491, 0.9391, 0.9625], ["Ta", 0.419, 0.4882, 0.5926], ["O", 0.4539, 0.4323, 0.9213], ["O", 0.9183, 0.8187, 0.7739], ["Ta", 0.9565, 0.5177, 0.6033], ["O", 0.2317, 0.7137, 0.6729], ["O", 0.239, 0.9434, 0.6965], ["O", 0.2068, 0.3958, 0.692], ["O", 0.2464, 0.7963, 0.463], ["O", 0.7259, 0.0103, 0.6584], ["Ta", 0.5986, 0.6306, 0.5056], ["Ta", 0.9996, 0.7568, 0.8303], ["Ta", 0.6011, 0.9886, 0.6215], ["O", 0.902, 0.0823, 0.5489], ["O", 0.9514, 0.4744, 0.5478], ["O", 0.3645, 0.3554, 0.9941], ["O", 0.7532, 0.3325, 0.5432], ["Ta", 0.2485, 0.9847, 0.5645], ["Ta", 0.1407, 0.5927, 0.9237], ["O", 0.2341, 0.758, 0.937], ["P", 0.1114, 0.1531, 0.4886], ["O", 0.8601, 0.8563, 0.5588], ["O", 0.0486, 0.1724, 0.6642], ["P", 0.9161, 0.2539, 0.7541], ["O", 0.4887, 0.9844, 0.6684], ["O", 0.5282, 0.1862, 0.9628], ["O", 0.0308, 0.1627, 0.8767], ["O", 0.0546, 0.9984, 0.7666], ["P", 0.7396, 0.6032, 0.8097], ["O", 0.9297, 0.4827, 0.4641], ["O", 0.6189, 0.1203, 0.4378], ["Ta", 0.3862, 0.8324, 0.4963], ["O", 0.8565, 0.1734, 0.7224], ["P", 0.7779, 0.7563, 0.5808], ["O", 0.0596, 0.3912, 0.6228], ["O", 0.3651, 0.3944, 0.4458], ["O", 0.5922, 0.4899, 0.4669], ["Ta", 0.8822, 0.3622, 0.5032], ["O", 0.5323, 0.951, 0.8332], ["Ta", 0.1136, 0.2443, 0.9198], ["O", 0.8699, 0.8708, 0.9825], ["Ta", 0.0433, 0.0838, 0.8234], ["O", 0.7335, 0.6689, 0.5471], ["O", 0.0928, 0.4189, 0.9158], ["Ta", 0.3341, 0.2642, 0.8331], ["O", 0.6328, 0.136, 0.5945], ["O", 0.1969, 0.1278, 0.9571], ["O", 0.2825, 0.5613, 0.8881], ["P", 0.3588, 0.8186, 0.936], ["O", 0.2146, 0.205, 0.4612], ["O", 0.6688, 0.8319, 0.5998], ["Ta", 0.5443, 0.7772, 0.8546], ["P", 0.2782, 0.6985, 0.7829], ["O", 0.0102, 0.9238, 0.8462], ["P", 0.985, 0.8977, 0.7426], ["O", 0.5259, 0.5255, 0.5479], ["O", 0.4034, 0.8448, 0.8928], ["O", 0.8438, 0.409, 0.9899], ["O", 0.2029, 0.129, 0.819], ["O", 0.8533, 0.6843, 0.6117], ["Ta", 0.2491, 0.7024, 0.604], ["O", 0.3078, 0.1799, 0.676], ["O", 0.2621, 0.571, 0.7626], ["O", 0.2821, 0.567, 0.566], ["O", 0.9837, 0.239, 0.9583], ["Ta", 0.3272, 0.0256, 0.6507], ["O", 0.5579, 0.3796, 0.6134], ["O", 0.418, 0.005, 0.5961], ["O", 0.6432, 0.6006, 0.9875], ["O", 0.8419, 0.3768, 0.7572], ["O", 0.3496, 0.992, 0.5165], ["O", 0.3093, 0.3573, 0.61], ["P", 0.5828, 0.0765, 0.8465], ["O", 0.7305, 0.2346, 0.9256], ["O", 0.403, 0.4206, 0.8442], ["O", 0.0748, 0.924, 0.5604], ["O", 0.7103, 0.4819, 0.8257], ["O", 0.7956, 0.5969, 0.7619], ["P", 0.9457, 0.9728, 0.571], ["O", 0.8044, 0.4454, 0.6157], ["P", 0.2136, 0.8085, 0.7053], ["O", 0.9402, 0.9838, 0.6191], ["O", 0.5628, 0.085, 0.8963], ["O", 0.8765, 0.8791, 0.44], ["O", 0.0794, 0.8005, 0.7223], ["O", 0.4022, 0.6251, 0.6276], ["Ta", 0.8934, 0.0939, 0.6651], ["O", 0.4755, 0.168, 0.8307], ["O", 0.7857, 0.28, 0.4633], ["O", 0.5007, 0.6119, 0.874], ["Ta", 0.1872, 0.2762, 0.6426], ["O", 0.2387, 0.8848, 0.6197], ["O", 0.0488, 0.2885, 0.7433], ["Ta", 0.7059, 0.3057, 0.5992], ["O", 0.6884, 0.0239, 0.9571], ["O", 0.2662, 0.3309, 0.7814], ["P", 0.416, 0.505, 0.8854], ["O", 0.4359, 0.6399, 0.4733], ["O", 0.1496, 0.7349, 0.7997], ["P", 0.6378, 0.1425, 0.9343], ["O", 0.0147, 0.6742, 0.9585], ["O", 0.9161, 0.9478, 0.7061], ["O", 0.9244, 0.1942, 0.7974], ["O", 0.2845, 0.8019, 0.5521], ["O", 0.0587, 0.6761, 0.8758], ["O", 0.4727, 0.9181, 0.4538], ["O", 0.1634, 0.1189, 0.5298], ["Ta", 0.1691, 0.424, 0.7461], ["O", 0.0454, 0.0486, 0.465], ["O", 0.0895, 0.6452, 0.6083], ["O", 0.6401, 0.7024, 0.807]]}, "structure_after_r2scan": {"lattice_angstrom": [[10.88, 0.0, 0.0], [0.0, 10.88, 0.0], [0.0, 0.0, 32.216]], "sites_fractional": [["Si", 0.9803, 0.9826, 0.4214], ["Si", 0.2787, 0.2774, 0.4187], ["Si", 0.0118, 0.5333, 0.4217], ["Si", 0.2182, 0.7339, 0.4226], ["Si", 0.5286, 0.0235, 0.4174], ["Si", 0.7251, 0.2297, 0.4203], ["Si", 0.4884, 0.4734, 0.4235], ["Si", 0.7728, 0.7829, 0.4225], ["Si", 0.1232, 0.3826, 0.3825], ["Si", 0.3782, 0.1283, 0.3789], ["Si", 0.1213, 0.8757, 0.3792], ["Si", 0.3766, 0.627, 0.3857], ["Si", 0.623, 0.3733, 0.3785], ["Si", 0.8753, 0.1276, 0.3808], ["Si", 0.633, 0.8806, 0.3776], ["Si", 0.8713, 0.6347, 0.3799], ["Si", 0.0026, 0.2529, 0.3391], ["Si", 0.2501, 0.001, 0.3381], ["Si", 0.9987, 0.7516, 0.3364], ["Si", 0.2535, 0.505, 0.3393], ["Si", 0.5011, 0.2501, 0.3358], ["Si", 0.7552, 0.0038, 0.3361], ["Si", 0.4997, 0.7493, 0.3396], ["Si", 0.7505, 0.5017, 0.3383], ["Si", 0.125, 0.125, 0.2955], ["Si", 0.375, 0.375, 0.2955], ["Si", 0.125, 0.625, 0.2955], ["Si", 0.375, 0.875, 0.2955], ["Si", 0.625, 0.125, 0.2955], ["Si", 0.875, 0.375, 0.2955], ["Si", 0.625, 0.625, 0.2955], ["Si", 0.875, 0.875, 0.2955], ["Si", 0.0, 0.0, 0.2533], ["Si", 0.25, 0.25, 0.2533], ["Si", 0.0, 0.5, 0.2533], ["Si", 0.25, 0.75, 0.2533], ["Si", 0.5, 0.0, 0.2533], ["Si", 0.75, 0.25, 0.2533], ["Si", 0.5, 0.5, 0.2533], ["Si", 0.75, 0.75, 0.2533], ["Si", 0.125, 0.375, 0.2111], ["Si", 0.375, 0.125, 0.2111], ["Si", 0.125, 0.875, 0.2111], ["Si", 0.375, 0.625, 0.2111], ["Si", 0.625, 0.375, 0.2111], ["Si", 0.875, 0.125, 0.2111], ["Si", 0.625, 0.875, 0.2111], ["Si", 0.875, 0.625, 0.2111], ["Si", 0.0, 0.25, 0.1689], ["Si", 0.25, 0.0, 0.1689], ["Si", 0.0, 0.75, 0.1689], ["Si", 0.25, 0.5, 0.1689], ["Si", 0.5, 0.25, 0.1689], ["Si", 0.75, 0.0, 0.1689], ["Si", 0.5, 0.75, 0.1689], ["Si", 0.75, 0.5, 0.1689], ["Si", 0.125, 0.125, 0.1266], ["Si", 0.375, 0.375, 0.1266], ["Si", 0.125, 0.625, 0.1266], ["Si", 0.375, 0.875, 0.1266], ["Si", 0.625, 0.125, 0.1266], ["Si", 0.875, 0.375, 0.1266], ["Si", 0.625, 0.625, 0.1266], ["Si", 0.875, 0.875, 0.1266], ["Si", 0.0035, 0.0015, 0.0806], ["Si", 0.2455, 0.2472, 0.0839], ["Si", 0.0015, 0.5025, 0.0853], ["Si", 0.2499, 0.7547, 0.0808], ["Si", 0.502, 0.9934, 0.0828], ["Si", 0.7492, 0.2445, 0.0852], ["Si", 0.504, 0.495, 0.088], ["Si", 0.7496, 0.7517, 0.086], ["Si", 0.1136, 0.3716, 0.0419], ["Si", 0.3736, 0.1198, 0.0425], ["Si", 0.1282, 0.8824, 0.0322], ["Si", 0.3855, 0.617, 0.0459], ["Si", 0.6217, 0.3687, 0.0454], ["Si", 0.8667, 0.1249, 0.0393], ["Si", 0.6262, 0.863, 0.0397], ["Si", 0.8792, 0.6337, 0.0453], ["Si", 0.942, 0.2956, 0.0009], ["Si", 0.2574, 0.0242, 0.9896], ["Si", 0.9758, 0.7635, 0.996], ["Si", 0.2814, 0.4662, 0.0094], ["Si", 0.4817, 0.2611, 0.0034], ["Si", 0.7693, 0.9682, 0.9983], ["Si", 0.5383, 0.6961, 0.0014], ["Si", 0.7467, 0.5045, 0.0106], ["O", 0.2287, 0.1341, 0.6051], ["O", 0.0326, 0.5263, 0.7581], ["O", 0.2339, 0.5428, 0.9698], ["O", 0.7174, 0.1115, 0.833], ["O", 0.8226, 0.2306, 0.6363], ["O", 0.5349, 0.8051, 0.5274], ["O", 0.9143, 0.5328, 0.6905], ["O", 0.0243, 0.2684, 0.4887], ["O", 0.3156, 0.7836, 0.7429], ["O", 0.467, 0.7396, 0.9583], ["O", 0.2721, 0.2525, 0.8834], ["O", 0.3926, 0.7232, 0.8114], ["P", 0.9048, 0.517, 0.7354], ["O", 0.1185, 0.6281, 0.4371], ["O", 0.6828, 0.7938, 0.8866], ["O", 0.7035, 0.7249, 0.4623], ["O", 0.8692, 0.6627, 0.8277], ["O", 0.3573, 0.9407, 0.961], ["Ta", 0.4262, 0.502, 0.5893], ["O", 0.4592, 0.4341, 0.9206], ["O", 0.9341, 0.8224, 0.7711], ["Ta", 0.9645, 0.5271, 0.6026], ["O", 0.249, 0.723, 0.6711], ["O", 0.263, 0.949, 0.6972], ["O", 0.2242, 0.4044, 0.6906], ["O", 0.2463, 0.8178, 0.4631], ["O", 0.7333, 0.0213, 0.6574], ["Ta", 0.5868, 0.6501, 0.5008], ["Ta", 0.0116, 0.7616, 0.8286], ["Ta", 0.6097, 0.997, 0.6195], ["O", 0.9035, 0.0921, 0.5443], ["O", 0.9623, 0.4759, 0.5479], ["O", 0.3695, 0.3553, 0.9924], ["O", 0.7604, 0.3403, 0.5422], ["Ta", 0.247, 0.0003, 0.5629], ["Ta", 0.1503, 0.5971, 0.9232], ["O", 0.244, 0.7607, 0.9345], ["P", 0.1125, 0.1572, 0.4859], ["O", 0.8623, 0.8659, 0.5535], ["O", 0.0574, 0.1772, 0.6603], ["P", 0.9297, 0.2596, 0.7507], ["O", 0.4993, 0.9947, 0.6668], ["O", 0.5343, 0.1881, 0.9618], ["O", 0.0384, 0.1696, 0.8752], ["O", 0.0622, 0.0084, 0.7642], ["P", 0.7544, 0.6045, 0.8049], ["O", 0.9332, 0.4944, 0.4641], ["O", 0.6243, 0.1274, 0.4359], ["Ta", 0.3929, 0.8491, 0.4963], ["O", 0.869, 0.1746, 0.7206], ["P", 0.7821, 0.7645, 0.5763], ["O", 0.0687, 0.4019, 0.6232], ["O", 0.3797, 0.3736, 0.4379], ["O", 0.5784, 0.5075, 0.4621], ["Ta", 0.8883, 0.37, 0.5014], ["O", 0.549, 0.9475, 0.833], ["Ta", 0.1208, 0.2468, 0.9197], ["O", 0.8737, 0.8698, 0.9816], ["Ta", 0.0491, 0.0905, 0.8224], ["O", 0.7317, 0.6787, 0.5437], ["O", 0.1047, 0.4216, 0.915], ["Ta", 0.3445, 0.2606, 0.8323], ["O", 0.6417, 0.1448, 0.593], ["O", 0.2021, 0.1261, 0.9563], ["O", 0.2917, 0.5649, 0.8858], ["P", 0.37, 0.8193, 0.9354], ["O", 0.2217, 0.1988, 0.4592], ["O", 0.6804, 0.8412, 0.5987], ["Ta", 0.5591, 0.7738, 0.8541], ["P", 0.2917, 0.7001, 0.7826], ["O", 0.0164, 0.929, 0.844], ["P", 0.9988, 0.9047, 0.7401], ["O", 0.5268, 0.5362, 0.5438], ["O", 0.4206, 0.8428, 0.8926], ["O", 0.8471, 0.4082, 0.9888], ["O", 0.2101, 0.1278, 0.8181], ["O", 0.8634, 0.6937, 0.606], ["Ta", 0.2569, 0.7157, 0.6026], ["O", 0.3157, 0.189, 0.674], ["O", 0.2764, 0.5706, 0.7643], ["O", 0.2865, 0.5797, 0.5644], ["O", 0.9889, 0.2417, 0.9567], ["Ta", 0.3387, 0.0345, 0.6491], ["O", 0.5651, 0.3913, 0.6106], ["O", 0.427, 0.0151, 0.5954], ["O", 0.6468, 0.599, 0.9868], ["O", 0.8554, 0.3833, 0.7502], ["O", 0.3477, 0.014, 0.5172], ["O", 0.316, 0.3691, 0.6076], ["P", 0.5951, 0.0746, 0.8466], ["O", 0.7396, 0.2308, 0.9254], ["O", 0.4118, 0.4177, 0.8438], ["O", 0.0766, 0.9327, 0.5569], ["O", 0.7241, 0.4812, 0.8188], ["O", 0.8084, 0.6027, 0.7566], ["P", 0.9465, 0.9819, 0.5664], ["O", 0.8114, 0.4551, 0.6139], ["P", 0.2322, 0.8152, 0.7045], ["O", 0.9399, 0.994, 0.6145], ["O", 0.5729, 0.0823, 0.8961], ["O", 0.8796, 0.8823, 0.4385], ["O", 0.0977, 0.8096, 0.7209], ["O", 0.4145, 0.6404, 0.6236], ["Ta", 0.9013, 0.1001, 0.6623], ["O", 0.4862, 0.1629, 0.8304], ["O", 0.7877, 0.2912, 0.4617], ["O", 0.5128, 0.6076, 0.8718], ["Ta", 0.1979, 0.286, 0.6403], ["O", 0.2407, 0.9009, 0.6193], ["O", 0.0621, 0.2928, 0.7391], ["Ta", 0.7127, 0.3156, 0.5977], ["O", 0.6919, 0.0214, 0.9576], ["O", 0.2757, 0.3286, 0.7809], ["P", 0.4231, 0.5049, 0.8841], ["O", 0.4332, 0.6829, 0.475], ["O", 0.1632, 0.7391, 0.7986], ["P", 0.6451, 0.1408, 0.9347], ["O", 0.0234, 0.6774, 0.9573], ["O", 0.9318, 0.9499, 0.7025], ["O", 0.9364, 0.2079, 0.7951], ["O", 0.2887, 0.8174, 0.5518], ["O", 0.0695, 0.6823, 0.8743], ["O", 0.4761, 0.9396, 0.4547], ["O", 0.1549, 0.1336, 0.5292], ["Ta", 0.1846, 0.4255, 0.7445], ["O", 0.0476, 0.0493, 0.4639], ["O", 0.0986, 0.6564, 0.6078], ["O", 0.6554, 0.7046, 0.8047]]}, "definitions": "The barrier for holes is the channel's valence edge less the insulator's, and that for electrons is the insulator's conduction edge less the channel's. By our own rule, the glass's valence edge passes over one filled level for every 20 anions, which in oxides usually puts it 0.2 to 0.7 eV under the highest, and with nitrogen can put it further. Its conduction edge passes over up to as many empty levels that are spread over fewer than ten atoms.", "run_times": ["r²SCAN and HSE06 on the channel's crystal in our DFT code (8 atoms): 26 s on 16 vCPUs (Intel Xeon).", "melt, quench and vibrations of the glass with PET-MAD, 6 runs (105 atoms): 2,458 to 2,575 s each on 4 vCPUs (AMD EPYC).", "r²SCAN relaxation of the glass in our DFT code, 6 runs (105 atoms): 384 to 1,016 s each on 16 vCPUs (AMD EPYC, Intel Xeon).", "levels of the glass in our DFT code, once with HSE06 and twice with dielectric-dependent PBE0, 6 runs (105 atoms): 274 to 601 s each on 16 vCPUs (AMD EPYC, Intel Xeon).", "melt and quench of the insulator on the channel with PET-MAD, 10 runs (216 atoms): 609 to 1,135 s each on 16 vCPUs (AMD EPYC, Intel Xeon).", "r²SCAN relaxation of the stack in our DFT code, 10 runs (216 atoms): 138 to 379 s each on 16 vCPUs (AMD EPYC, Intel Xeon)."]}